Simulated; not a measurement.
{"formula": "Ag5BiF8", "space_group": "I-4m2", "property": "Seebeck coefficient against doping and temperature", "of": {"carriers": "holes"}, "method": {"name": "Boltzmann equation at a constant relaxation time, on HSE06's bands with spin–orbit coupling, as our own script fitted them to its levels and r²SCAN's", "program": "The DFT code and BoltzTraP2 26.3.1", "known_error": "In our only tests with gaps over 1 eV in r²SCAN, on three oxides and TiCoSb, whose gaps reach 2.2 eV, it fell short of all 14 measured coefficients, typically by a third."}, "notes": ["BoltzTraP2 interpolated the bands from 86 k-points that symmetry leaves distinct, and misses further points near the edges by about 1 meV.", "Each mass is that of one parabolic band with as many holes and the same conductivity or Seebeck coefficient.", "The values without an axis are for grains of all orientations side by side.", "While one sign of carrier conducts, the coefficient depends on how the relaxation time changes with energy, and not on its length. The second set of values has scattering in proportion to the density of states, which in doped crystals missed measurements by more, nearly always falling short, and sometimes had the wrong sign.", "Doping only moves the Fermi level in the static crystal's bands, which is crude at 10²¹ per cm³. Phonon drag and polarons are left out, and whether the crystal can be so doped or so heated isn't calculated.", "The remaining notes are on the crystal's structure and ground state.", "r²SCAN puts Cu's and Ag's filled d levels too high, so such a compound's gap is typically 1 to 2 eV too narrow, and can close."], "caution": "Some of these results are doubtful; see the notes after them.", "structure": {"cell": {"a": 7.478, "c": 7.419}, "sites": [["Ag", "2a", 0, 0, 0], ["Ag", "8i", 0.249, 0, 0.328], ["Bi", "2c", 0, 0.5, 0.25], ["F", "8i", 0.2051, 0, 0.6539], ["F", "8i", 0.3168, 0, 0.0143]], "relaxed_in": "r²SCAN", "starting_structure": "a calculated one from the Alexandria database"}, "values": {"net_doping_per_cm3": [1e+18, 1e+19, 1e+20, 1e+21], "seebeck_coefficient_microvolt_per_K": {"300 K": [710, 511, 313, 124], "600 K": [777, 579, 381, 185], "900 K": [813, 615, 417, 220]}, "seebeck_coefficient_with_scattering_by_density_of_states_microvolt_per_K": {"300 K": [678, 479, 282, 92], "600 K": [741, 543, 345, 151], "900 K": [782, 584, 386, 191]}, "seebeck_coefficient_by_axis_microvolt_per_K": {"a": {"300 K": [704, 506, 308, 117], "600 K": [765, 567, 368, 171], "900 K": [797, 598, 400, 202]}, "c": {"300 K": [719, 521, 323, 136], "600 K": [796, 598, 400, 206], "900 K": [836, 638, 439, 242]}}, "conductivity_over_relaxation_time_1e18_per_ohm_m_s": {"300 K": [0.0059, 0.059, 0.6, 6.4], "600 K": [0.0058, 0.058, 0.58, 5.7], "900 K": [0.0052, 0.052, 0.52, 5.0]}, "conductivity_over_relaxation_time_by_axis_1e18_per_ohm_m_s": {"a": {"300 K": [0.0058, 0.058, 0.59, 6.1], "600 K": [0.0054, 0.054, 0.54, 5.1], "900 K": [0.0046, 0.045, 0.45, 4.2]}, "c": {"300 K": [0.006, 0.06, 0.61, 6.9], "600 K": [0.0067, 0.067, 0.67, 6.9], "900 K": [0.0066, 0.066, 0.66, 6.6]}}, "fermi_level_below_the_valence_band_top_eV": {"300 K": [-0.15, -0.09, -0.03, 0.06], "600 K": [-0.35, -0.23, -0.11, 0.03], "900 K": [-0.57, -0.39, -0.21, -0.02]}, "conductivity_mass_in_electron_masses": {"300 K": [4.8, 4.8, 4.7, 4.4], "600 K": [4.8, 4.8, 4.8, 4.9], "900 K": [5.4, 5.4, 5.4, 5.6]}, "seebeck_mass_in_electron_masses": {"300 K": [5.3, 5.3, 5.3, 4.7], "600 K": [4.5, 4.5, 4.5, 4.2], "900 K": [4.0, 4.0, 4.0, 3.8]}, "highest_power_factor_over_relaxation_time_1e10_W_per_m_K2_s": {"300 K": 10, "600 K": 20, "900 K": 24}, "doping_at_that_power_factor_per_cm3": {"300 K": 7e+20, "600 K": 1e+21, "900 K": 1e+21}, "seebeck_coefficient_at_that_power_factor_microvolt_per_K": {"300 K": 150, "600 K": 185, "900 K": 220}, "gap_of_these_bands_eV": 3.0}, "ground_state": {"method": "r²SCAN", "program": "dft", "energy_above_hull_meV_per_atom": 7, "magnetic_order": "none"}, "notes_on_the_results": {"notes": ["The bands are r²SCAN's, corrected by a fit to HSE06's own levels at 36 k-points. Near the edges the fit misses a point that is left out of it by about 6 meV, on average.", "The bands have a gap of 3.00 eV, against a gap of 1.79 eV in r²SCAN with spin–orbit coupling.", "Within 0.3 eV of their top, the valence bands have maxima at the zone-boundary point k = (1, 0, 0) (one valley) and at the zone-boundary point k = (0.5, 0.5, 0.5) (2 valleys, 0.23 eV lower). Here k is in the reciprocal axes of the conventional cell. Valleys with a barrier of under 15 meV between them count as one.", "The highest power factor is sought among the dopings of 10¹⁷ to 10²¹ per cm³ that give the coefficient the carriers' own sign, and leave the Fermi level within 0.5 eV of the gap. At 600 and 900 K it is still rising at one of those limits.", "The remaining notes are on the crystal's structure and ground state.", "Another structure of this formula, one built by analogy with a form of TlAg₅F₈, in space group I-4, lies 6 meV per atom below the crystal."]}, "run_times": {"this_property": ["r²SCAN+SOC single point with band energies, 4 runs (14 atoms, 45 k-points): from 12 s (bands at 6 k-points) to 50 s (bands at 75 k-points) on 16 vCPUs, summing to 1.8 min.", "Gaussian-process model of a hybrid's correction to the bands, 3 runs: 1 to 2 s each on 4 vCPUs (Intel Xeon), summing to 4 s.", "HSE06+SOC single point with band energies, 3 runs (14 atoms, 3×3×3 k-mesh, light settings): from 1.8 min (bands at 9 k-points) to 3.6 min (bands at 12 k-points) on 16 vCPUs (AMD EPYC), summing to 7.9 min.", "BoltzTraP2, band interpolation and Boltzmann transport (14 atoms, 26 bands, 86 irreducible k-points): 10 s on 4 vCPUs (Intel Xeon).", "BoltzTraP2, band interpolation and search for valleys (14 atoms, 26 bands, 86 irreducible k-points): 2 s on 4 vCPUs (Intel Xeon).", "Together these used 2.6 vCPU-hours."]}}